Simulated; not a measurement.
{"formula": "Al2SiTe6", "space_group": "C2/c", "property": "relaxed structure and formation energy", "method": {"name": "r²SCAN+rVV10", "program": "dft"}, "notes": ["A learned potential took the relaxation's first steps, and DFT finished it. No distortion of lower symmetry was looked for, except any that an order of spins or orbitals brings, so the crystal may be unstable against one.", "The values with spin–orbit coupling rest on a further run, with no atom moved. All the others leave it out.", "The hull is built from a list of measured and predicted phases of these elements, in the same method. Most of those were relaxed by a learned potential and then loosely by DFT, which in a few left the potential's cell as it was.", "A label such as Te1 counts that element's sites, in the structure's order.", "The formation energy is relative to fcc Al, diamond Si and trigonal Te.", "Our list of phases has no other structure of this formula, so none was compared.", "The gap in r²SCAN+rVV10 is typically 20 to 30% too narrow, by our tests."], "structure": {"cell": {"a": 13.654, "b": 12.999, "c": 8.544, "beta": 119.44}, "sites": [["Al", "8f", 0.2101, 0.1263, -0.0029], ["Si", "4e", 0, 0.6319, 0.25], ["Te", "8f", 0.0829, 0.0635, 0.1273], ["Te", "8f", 0.1317, 0.4663, 0.0286], ["Te", "8f", 0.144, 0.2539, 0.7176]], "relaxed_in": "r²SCAN+rVV10", "before_relaxation": {"source": "a calculated one from the Alexandria database", "space_group": "C2/c", "cell": {"a": 13.673, "b": 13.076, "c": 9.134, "beta": 120.33}, "sites": [["Al", "8f", 0.2096, 0.1285, 0.0015], ["Si", "4e", 0, 0.6265, 0.25], ["Te", "8f", 0.0798, 0.0672, 0.1207], ["Te", "8f", 0.1333, 0.4733, 0.0165], ["Te", "8f", 0.1446, 0.2522, 0.7295]]}}, "values": {"formation_energy_eV_per_atom": -0.212, "energy_above_hull_meV_per_atom": 119, "cohesive_energy_eV_per_atom": 3.25, "band_gap_eV": 1.42, "gap_is_direct": false, "least_direct_gap_eV": 1.53, "density_g_per_cm3": 4.26, "volume_Å3_per_atom": 36.68, "magnetic_order": "none", "formation_energy_with_spin_orbit_eV_per_atom": -0.204, "band_gap_with_spin_orbit_eV": 1.4, "least_direct_gap_with_spin_orbit_eV": 1.5, "dimensions_of_bonding": 3, "is_polar": false, "nearest_neighbours_Å": {"Si–Te": 2.51, "Al–Te": 2.57}, "neighbours": {"Al": "4 Te at 2.57 to 2.75 Å [AlTe₄, with angles of 94 to 131°]", "Si": "4 Te (2 at 2.51 and 2 at 2.59 Å) [SiTe₄ tetrahedron, angles 100 to 119°]", "Te1": "1 Al at 2.61 Å and 1 Te at 2.78 Å (Al–Te–Te 108°)", "Te2": "1 Si at 2.51 Å and 1 Al at 2.57 Å (Si–Te–Al 85°)", "Te3": "1 Si at 2.59 Å and 2 Al at 2.67 and 2.75 Å"}, "shortest_distances_of_other_pairs_Å": {"Al–Al": 3.39, "Al–Si": 3.45}, "lowest_mixture_of_other_formulas": [{"formula": "AlSiTe3", "space_group": "P-31m", "share_of_atoms": 0.556, "formation_energy_eV_per_atom": -0.326, "structure_is_from": "the Materials Project"}, {"formula": "Al2Te5", "space_group": "C2/m", "share_of_atoms": 0.389, "formation_energy_eV_per_atom": -0.384, "structure_is_from": "the Materials Project"}, {"formula": "Te", "share_of_atoms": 0.056}], "energy_above_that_mixture_meV_per_atom": 119}, "notes_on_the_results": {"notes": ["Through its 4 Te, Al shares edges with 1 Al and 1 Si, and a corner with 1 Si. Through its 4 Te, Si shares edges with 2 Al, and corners with 2 Al.", "No moments survive from a start with parallel spins.", "The band gap is indirect, from the zone-boundary point k = (0, 1, 0) to a point near k = (0.32, 0, 0.29). The least direct gap lies at a point near k = (0.03, 0.47, −0.1). Here k is in the reciprocal axes of the conventional cell."], "on_the_method": {"known_error": "On compounds with a large volume per atom in our tests, it missed measured formation enthalpies by 0.06 eV per atom and volumes by 1.7% on average. Its competing phases and elements may have used any of our builds. Put on one zero, their energies agreed within 0.13 meV per atom in nine of ten, but about one magnetic run in fifty ended in another state."}}, "run_times": {"relaxation_and_ground_state": ["The learned potential PET-MAD, first guess at the structure, which DFT may not use (18 atoms): 18 s on 4 vCPUs (AMD EPYC).", "r²SCAN+rVV10 single point (18 atoms, 18 k-points, spin-polarised): 7 s on 16 vCPUs (AMD EPYC).", "r²SCAN+rVV10 single point (18 atoms, 12 k-points): 12 s on 4 vCPUs (AMD EPYC).", "r²SCAN+rVV10 relaxation, 3 runs (18 atoms): from 9 s (18 k-points, 2 steps) to 21 s (18 k-points, 10 steps) on 16 vCPUs (AMD EPYC), summing to 41 s.", "r²SCAN+rVV10 single point with band energies, 3 runs (18 atoms, 18 k-points): from 14 s (bands at 46 k-points) to 16 s (bands at 30 k-points) on 16 vCPUs (AMD EPYC), summing to 46 s.", "r²SCAN+rVV10+SOC single point with band energies (18 atoms, 12 k-points, bands at 13 k-points): 23 s on 16 vCPUs (AMD EPYC).", "Together these used 33 vCPU-minutes."]}}